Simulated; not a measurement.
{"material": "amorphous Si₂₈Ge₂₀Sb₁₈Se₃₄", "family": "selector and phase-change alloys", "design": {"base": "Se", "second": "Sb", "second_percent": 18, "third": "Ge", "third_percent": 20, "fourth": "Si", "fourth_percent": 28}, "nominal_atomic_percent": {"Ge": 20.0, "Sb": 18.0, "Se": 34.0, "Si": 28.0}, "method": "One cell of this glass, which learned potentials quenched from the melt and DFT then relaxed. One cell's values scatter about the glass's. The melts were cooled under a load, which was chosen to bring six trial glasses near their measured densities. So fast a quench leaves more disorder than a real glass has, and the composition may really crystallise or unmix. VASP then calculated the cells in r²SCAN+rVV10 at one k-point, without spin. A cell counts as relaxed if no force is over 0.15 eV/Å. A learned potential proposes how the ions follow a strain or a field, and directions in which it slides are pinned. That can leave one cell's modulus a fifth too high. The moduli are Voigt's averages, an upper bound. Neighbours are counted within 0.4 Å of the sum of their covalent radii but not across four-membered rings, and their means are over the atoms. The mean bond length averages each kind of bond's median. The formation energy is from the elements' crystals and molecules, whose runs had their own cutoff and k-meshes, with no correction. The electrons' responses are plain r²SCAN's. The spectrum is of independent electrons on a finer mesh, with the empty bands raised by HSE06's shift. Tauc's line is fitted where α is 100,000 to 400,000 per cm. The index is at 1550 nm, from that spectrum alone. The index leaves out the defects' absorption, below the Tauc gap or under 0.25 eV in r²SCAN. A nearly gapless cell's index can be a fifth from the others'.", "check_against_measurements": {"summary": "Against measurements on chalcogenide films and glasses, this method's mean error, and its root-mean-square error in a change, were: density 3% low and 4% (32 cases, and 1 with no value); Young's modulus 14% low and 20% (32 cases); index 7% high and 11% (18 cases); dielectric constant κ 4% high and 24% (8 cases, and 2 with no value); Tauc gap 22% low and 29% (27 cases). Over amorphous materials of all sorts, they were 1% high and 2% for 50 bond lengths, and 1% high and 13% for 53 coordination numbers. Between like materials the Tauc gap did no better than predicting no change. There were too few cases to judge dielectric constant κ. No formation energy or thermal conductivity was compared.", "properties": {"density": {"bar": "met", "least_change_taken_as_resolved": "10%"}, "Young's modulus": {"bar": "missed, with an error in a change of 20%, against a bar of 13% and 44% for predicting no change", "least_change_taken_as_resolved": "22%"}, "refractive index": {"bar": "missed, with an error in a change of 11%, against a bar of 3.5% and 22% for predicting no change", "least_change_taken_as_resolved": "13%"}, "mean bond length": {"bar": "missed, with an error in a change of 2.7% among films, against a bar of 2% and 22% for predicting no change", "least_change_taken_as_resolved": "4%"}, "mean coordination number": {"bar": "missed, with an error in a change of 13% (15% among films), against a bar of 10% and 69% for predicting no change", "least_change_taken_as_resolved": "17%"}}, "failed": {"Tauc gap, between like materials": "an error in a change of 29%, against a bar of 9% and 24% for predicting no change"}}, "atoms_in_the_cell": {"Ge": 20, "Sb": 18, "Se": 34, "Si": 28}, "density_g_per_cm3": 4.404, "youngs_modulus_gpa": 37.289, "mean_coordination": 3.14, "mean_bond_length_angstrom": 2.481, "formation_energy_ev_per_atom": -0.067, "bulk_modulus_gpa": 26.116, "shear_modulus_gpa": 14.774, "failures": [], "structure_from_the_learned_potential": {"cubic_cell_side_angstrom": 13.927, "positions_angstrom": {"Ge": [[13.743, 6.634, 1.877], [10.595, 10.338, 4.733], [0.959, 3.314, 8.068], [8.024, 3.187, 3.794], [7.322, 4.652, 5.645], [4.264, 5.053, 9.912], [11.772, 12.442, 3.742], [11.115, 4.958, 6.455], [12.158, 6.036, 0.09], [10.745, 6.352, 4.46], [10.435, 1.348, 6.07], [6.78, 7.038, 5.017], [7.688, 7.04, 10.487], [3.367, 11.084, 10.016], [10.912, 0.497, 2.42], [5.914, 10.637, 7.159], [13.49, 3.017, 11.65], [12.99, 7.308, 4.109], [11.405, 6.032, 10.358], [2.712, 1.893, 9.029]], "Sb": [[9.881, 11.227, 7.189], [10.984, 0.25, 13.447], [11.769, 3.431, 13.692], [1.014, 6.039, 8.147], [11.242, 9.491, 1.045], [8.817, 0.674, 4.123], [9.804, 7.209, 0.03], [13.606, 10.23, 6.979], [9.062, 8.272, 3.753], [1.248, 11.466, 12.755], [9.842, 11.36, 10.35], [10.005, 4.533, 2.558], [6.222, 2.793, 1.851], [9.933, 11.5, 13.268], [10.001, 8.113, 11.244], [5.474, 6.479, 11.948], [12.498, 2.959, 9.134], [9.848, 0.344, 10.543]], "Se": [[7.388, 12.321, 2.289], [8.944, 2.063, 7.75], [13.696, 8.46, 11.498], [4.623, 0.878, 2.664], [5.876, 6.622, 2.709], [1.072, 4.889, 11.679], [3.075, 4.657, 1.096], [1.241, 8.302, 0.973], [7.673, 12.231, 6.385], [6.754, 9.232, 0.329], [7.305, 8.822, 8.821], [8.441, 1.028, 13.748], [3.045, 1.633, 11.4], [2.731, 8.096, 4.941], [4.814, 6.196, 7.786], [5.081, 0.665, 6.227], [11.864, 8.393, 7.803], [6.459, 4.067, 12.502], [5.922, 9.867, 4.058], [2.953, 11.561, 5.606], [1.587, 0.962, 4.681], [9.952, 4.209, 10.947], [6.26, 1.58, 9.626], [0.513, 13.785, 13.767], [13.663, 2.85, 1.703], [13.106, 13.115, 5.671], [3.285, 9.069, 8.528], [1.737, 13.69, 8.339], [4.099, 9.415, 11.79], [5.717, 11.985, 9.328], [3.613, 11.077, 1.804], [5.802, 12.59, 12.891], [13.654, 11.121, 2.91], [13.589, 11.5, 10.69]], "Si": [[1.149, 4.693, 2.303], [12.159, 2.95, 5.481], [1.558, 4.538, 4.607], [6.313, 3.8, 10.256], [0.884, 1.006, 11.809], [12.035, 0.39, 9.175], [0.858, 6.532, 5.526], [8.251, 4.906, 9.505], [3.667, 10.185, 3.93], [12.341, 6.175, 8.116], [2.196, 9.613, 6.646], [5.195, 4.241, 6.708], [13.215, 6.285, 11.93], [3.776, 1.694, 4.596], [4.859, 2.19, 7.923], [4.722, 4.675, 2.763], [5.884, 10.659, 1.912], [6.057, 10.356, 12.345], [0.58, 2.759, 5.756], [7.789, 12.805, 0.101], [11.372, 13.406, 7.116], [13.623, 9.455, 13.627], [0.155, 13.605, 10.003], [7.302, 10.58, 10.312], [12.889, 9.647, 4.537], [8.96, 4.312, 7.329], [3.819, 4.011, 4.812], [11.747, 2.668, 3.172]]}}, "structure_relaxed_by_dft": {"cubic_cell_side_angstrom": 13.896, "positions_angstrom": {"Ge": [[13.736, 6.661, 1.972], [10.523, 10.283, 4.595], [0.949, 3.331, 8.119], [8.001, 3.155, 3.889], [7.322, 4.62, 5.764], [4.219, 5.072, 10.036], [11.736, 12.347, 3.61], [11.052, 4.939, 6.51], [12.147, 6.158, 0.153], [10.668, 6.308, 4.473], [10.396, 1.283, 6.04], [6.683, 7.062, 4.947], [7.737, 7.045, 10.531], [3.323, 11.039, 9.898], [10.896, 0.571, 2.526], [5.718, 10.462, 6.832], [13.362, 2.954, 11.674], [12.97, 7.268, 4.231], [11.447, 6.046, 10.411], [2.659, 1.855, 9.045]], "Sb": [[9.604, 11.145, 6.999], [11.025, 0.438, 13.648], [11.696, 3.516, 13.735], [1.004, 6.011, 8.238], [11.373, 9.749, 0.928], [8.707, 0.593, 4.089], [9.857, 7.441, 0.045], [13.69, 10.277, 6.962], [8.995, 8.221, 3.665], [1.393, 11.447, 12.691], [9.743, 11.414, 10.133], [9.89, 4.539, 2.546], [6.184, 2.679, 1.953], [10.093, 11.624, 13.08], [10.06, 8.176, 11.153], [5.551, 6.443, 12.061], [12.433, 2.921, 9.111], [9.68, 0.549, 10.343]], "Se": [[7.437, 12.182, 2.166], [8.803, 1.905, 7.735], [0.072, 8.382, 11.523], [4.627, 0.778, 2.792], [6.257, 6.314, 2.564], [1.077, 4.744, 11.838], [3.094, 4.8, 1.172], [1.371, 8.277, 1.085], [7.462, 12.19, 6.018], [6.809, 9.292, 0.098], [7.143, 8.598, 8.787], [8.449, 1.098, 13.76], [2.945, 1.531, 11.432], [2.731, 7.839, 5.126], [4.988, 6.175, 7.917], [5.064, 0.695, 6.301], [11.953, 8.469, 7.954], [6.444, 4.015, 12.662], [5.386, 9.601, 3.563], [3.43, 11.451, 5.905], [1.565, 0.947, 4.744], [9.959, 4.239, 11.094], [6.179, 1.565, 9.76], [0.403, 13.68, 13.756], [13.643, 2.852, 1.714], [12.966, 13.033, 5.608], [3.15, 8.915, 8.629], [1.613, 13.672, 8.286], [4.058, 9.468, 11.748], [5.664, 11.875, 9.021], [3.746, 11.579, 1.25], [6.088, 12.7, 12.52], [13.74, 11.091, 2.959], [13.586, 11.383, 10.648]], "Si": [[1.165, 4.707, 2.365], [12.107, 2.94, 5.52], [1.548, 4.506, 4.672], [6.262, 3.798, 10.392], [0.769, 0.943, 11.797], [11.946, 0.353, 9.108], [0.918, 6.503, 5.636], [8.226, 4.88, 9.638], [3.132, 10.398, 3.319], [12.304, 6.214, 8.141], [2.333, 9.563, 6.637], [5.174, 4.233, 6.798], [13.278, 6.271, 11.979], [3.756, 1.706, 4.673], [4.821, 2.196, 8.009], [4.763, 4.617, 2.81], [5.774, 10.679, 1.645], [6.058, 10.406, 12.142], [0.56, 2.735, 5.814], [7.892, 12.79, 0.022], [11.247, 13.26, 7.086], [13.814, 9.422, 13.612], [0.072, 13.508, 9.971], [7.206, 10.488, 10.079], [12.868, 9.632, 4.58], [8.955, 4.229, 7.495], [3.812, 4.034, 4.876], [11.754, 2.779, 3.191]]}}, "run_times": ["melt and quench on a learned NEP in LAMMPS, and an anneal on PET-MAD-S 1.6, 6 runs (100 atoms): 1,202 to 1,480 s each on 4 vCPUs (AMD EPYC).", "r²SCAN+rVV10 relaxation in VASP, 6 runs (100 atoms): 449 to 968 s each on 16 vCPUs (AMD EPYC, Intel Xeon).", "r²SCAN response to a field in VASP (100 atoms): 5,764 s on 16 vCPUs (AMD EPYC).", "r²SCAN+rVV10 force constants in VASP (100 atoms): 702 s on 16 vCPUs (AMD EPYC).", "r²SCAN+rVV10 elastic constants in VASP, 6 runs (100 atoms): 588 to 1,094 s each on 16 vCPUs (AMD EPYC).", "HSE06 levels in VASP, 4 runs (100 atoms): 108 to 205 s each on 16 vCPUs (AMD EPYC).", "r²SCAN optical spectrum in VASP, 4 runs (100 atoms): 517 to 646 s each on 16 vCPUs (AMD EPYC).", "r²SCAN response to a field in VASP, with no result, 3 runs: 71 to 132 s each on 16 vCPUs (AMD EPYC)."]}